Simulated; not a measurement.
{"formula": "Ba2GeTe5", "space_group": "Cm", "property": "relaxed structure and formation energy", "method": {"name": "r²SCAN+rVV10", "program": "dft"}, "notes": ["A learned potential took the relaxation's first steps, and DFT finished it. No distortion of lower symmetry was looked for, except any that an order of spins or orbitals brings, so the crystal may be unstable against one.", "The values with spin–orbit coupling rest on a further run, with no atom moved. All the others leave it out.", "The hull is built from a list of measured and predicted phases of these elements, in the same method. Most of those were relaxed by a learned potential and then loosely by DFT, which in a few left the potential's cell as it was.", "A label such as Te1 counts that element's sites, in the structure's order.", "The formation energy is relative to bcc Ba, diamond Ge and trigonal Te."], "caution": "Some of these results are doubtful; see the notes after them.", "values": {"formation_energy_eV_per_atom": -1.033, "energy_above_hull_meV_per_atom": 90, "cohesive_energy_eV_per_atom": 3.66, "band_gap_eV": 0.31, "gap_is_direct": false, "least_direct_gap_eV": 0.48, "density_g_per_cm3": 5.41, "volume_Å3_per_atom": 37.81, "magnetic_order": "none", "formation_energy_with_spin_orbit_eV_per_atom": -1.029, "band_gap_with_spin_orbit_eV": 0.29, "least_direct_gap_with_spin_orbit_eV": 0.48, "dimensions_of_bonding": 3, "is_polar": true, "nearest_neighbours_Å": {"Ge–Te": 2.58, "Te–Te": 2.74, "Ba–Te": 3.58}, "neighbours": {"Ba": "9 Te at 3.58 to 4.04 Å and 1 Ge at 3.96 Å [1 more Te at 4.47 Å]", "Ge": "4 Te (1 at 2.58, 2 at 2.59 and 1 at 2.72 Å) [GeTe₄, with angles of 103, 108 and 134°]", "Te1": "1 Ge at 2.58 Å and 4 Ba (2 at 3.58 and 2 at 3.72 Å)", "Te2": "1 Ge at 2.72 Å and 1 Te at 2.74 Å (Ge–Te–Te 105°)", "Te3": "1 Te at 2.74 Å and 4 Ba (2 at 3.60 and 2 at 3.65 Å)", "Te4": "1 Ge at 2.59 Å and 4 Ba at 3.59 to 4.04 Å"}, "lowest_mixture_of_other_formulas": [{"formula": "Ba2Ge2Te5", "space_group": "Pna2_1", "share_of_atoms": 0.562, "formation_energy_eV_per_atom": -1.027, "structure_is_from": "the Materials Project"}, {"formula": "BaTe3", "space_group": "P-42_1m", "share_of_atoms": 0.25, "formation_energy_eV_per_atom": -1.085, "structure_is_from": "the Materials Project"}, {"formula": "BaTe2", "space_group": "I4/mcm", "share_of_atoms": 0.188, "formation_energy_eV_per_atom": -1.433, "structure_is_from": "the Materials Project"}], "energy_above_that_mixture_meV_per_atom": 85}, "measured": ["Measured on Ba2GeTe5 (orthorhombic): density 5.863 g/cm³ (single crystal, X-ray density)."], "structure": {"cell": {"a": 8.946, "b": 11.41, "c": 7.585, "beta": 128.61}, "sites": [["Ba", "4b", 0, 0.2466, 0], ["Ge", "2a", 0.1248, 0, 0.6368], ["Te", "2a", 0.3028, 0, 0.0665], ["Te", "2a", 0.3904, 0, 0.5703], ["Te", "2a", 0.7367, 0, -0.0049], ["Te", "4b", 0.4813, 0.2909, 0.5161]], "relaxed_in": "r²SCAN+rVV10", "before_relaxation": {"source": "a calculated one from the Alexandria database", "space_group": "Cm", "cell": {"a": 9.049, "b": 11.459, "c": 7.508, "beta": 126.74}, "sites": [["Ba", "4b", 0, 0.247, 0], ["Ge", "2a", 0.1261, 0, 0.622], ["Te", "2a", 0.2897, 0, 0.0527], ["Te", "2a", 0.4109, 0, 0.5756], ["Te", "2a", 0.7366, 0, 0.0048], ["Te", "4b", 0.4916, 0.2851, 0.5102]]}}, "notes_on_the_results": {"notes": ["With a gap as narrow as this crystal's, r²SCAN+rVV10 can put the wrong valley lowest, as it does in Ge.", "Through its 9 Te, Ba shares faces with 3 Ba and 1 Ge, edges with 3 Ba and 1 Ge, and corners with 8 Ba and 2 Ge. Through its 4 Te, Ge shares faces with 2 Ba, edges with 2 Ba, and corners with 4 Ba.", "The crystal lies 90 meV per atom above another structure of this formula, one built by analogy with a form of Ba₂SnTe₅, in space group Pnma. That structure has a formation energy of −1.123 eV per atom and 35.4 Å³ per atom, and is listed with 32 atoms in its primitive cell. On its own mesh of k-points, that structure's gap is zero in r²SCAN+rVV10.", "No moments survive from a start with parallel spins.", "The band gap is indirect, from the zone-boundary point k = (0, 0, 0.5) to a point near k = (0.55, 0, −0.17). The least direct gap lies at the zone-boundary point k = (0, 0, 0.5). Here k is in the reciprocal axes of the conventional cell.", "In r²SCAN+rVV10, a gap as narrow as this crystal's is often half the real one, or less."], "on_the_method": {"known_error": "On compounds with a large volume per atom in our tests, it missed measured formation enthalpies by 0.06 eV per atom and volumes by 1.7% on average. Its competing phases and elements may have used any of our builds. Put on one zero, their energies agreed within 0.13 meV per atom in nine of ten, but about one magnetic run in fifty ended in another state."}}, "run_times": {"relaxation_and_ground_state": ["The learned potential PET-MAD, first guess at the structure, which DFT may not use (8 atoms): 9 s on 4 vCPUs (AMD EPYC).", "r²SCAN+rVV10 single point, 2 runs (8 atoms): 14 s (45 k-points) and 26 s (36 k-points, spin-polarised) on 4 vCPUs (AMD EPYC).", "r²SCAN+rVV10 relaxation, 2 runs (8 atoms): 27 s (60 k-points, 12 steps) and 32 s (5×5×5 k-mesh, 9 steps) on 16 vCPUs (AMD EPYC).", "r²SCAN+rVV10 single point with band energies (8 atoms, 72 k-points, bands at 133 k-points): 18 s on 16 vCPUs (AMD EPYC).", "r²SCAN+rVV10 single point with band energies, 3 runs (8 atoms, 72 k-points): from 18 s (bands at 20 k-points) to 26 s (bands at 26 k-points) on 4 vCPUs (AMD EPYC), summing to 68 s.", "r²SCAN+rVV10+SOC single point with band energies (8 atoms, 45 k-points, bands at 12 k-points): 18 s on 16 vCPUs (AMD EPYC).", "Together these used 33 vCPU-minutes."]}}